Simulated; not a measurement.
{"formula": "C9H6BrNO", "space_group": "P2_1/c", "property": "electric field gradients and quadrupole couplings", "method": {"name": "r²SCAN+rVV10", "program": "dft", "known_error": "In our tests on 74 crystals, 83 quadrupole couplings of various elements lay typically 10% from the measured ones, and within 25% four times in five, though small ones can be far off."}, "notes": ["The gradients are for atoms at rest. Vzz is the tensor's principal value of largest size. A coupling is the size of eQVzz/h, for the isotope's tabulated quadrupole moment Q (Stone, IAEA, INDC(NDS)-0833, 2021). A site's number counts its element's sites in the structure's order.", "Our tests had no ²H, and no ¹⁴N in a molecule. Where water or a CH₃, NH₃ or NH₄ group turns, a measured coupling is an average, and can be far smaller.", "The remaining notes are on the crystal's structure and ground state.", "In a crystal of molecules, the gap in r²SCAN+rVV10 was typically 35 to 45% narrower than by G₀W₀ in our tests."], "values": {"sites": {"C1": {"Vzz_1e21_V_per_m2": 2.12, "asymmetry": 0.74}, "C2": {"Vzz_1e21_V_per_m2": 2.9, "asymmetry": 0.07}, "C3": {"Vzz_1e21_V_per_m2": -3.32, "asymmetry": 0.39}, "C4": {"Vzz_1e21_V_per_m2": 2.93, "asymmetry": 0.12}, "C5": {"Vzz_1e21_V_per_m2": 2.66, "asymmetry": 0.2}, "C6": {"Vzz_1e21_V_per_m2": 1.52, "asymmetry": 0.52}, "C7": {"Vzz_1e21_V_per_m2": 2.68, "asymmetry": 0.22}, "C8": {"Vzz_1e21_V_per_m2": -3.45, "asymmetry": 0.51}, "C9": {"Vzz_1e21_V_per_m2": 2.69, "asymmetry": 0.56}, "H1": {"Vzz_1e21_V_per_m2": 2.84, "asymmetry": 0.07, "isotope": "2H", "quadrupole_coupling_size_MHz": 0.196, "highest_NQR_line_MHz": 0.151}, "H2": {"Vzz_1e21_V_per_m2": 2.86, "asymmetry": 0.06, "isotope": "2H", "quadrupole_coupling_size_MHz": 0.198, "highest_NQR_line_MHz": 0.151}, "H3": {"Vzz_1e21_V_per_m2": 2.86, "asymmetry": 0.06, "isotope": "2H", "quadrupole_coupling_size_MHz": 0.198, "highest_NQR_line_MHz": 0.151}, "H4": {"Vzz_1e21_V_per_m2": 2.91, "asymmetry": 0.07, "isotope": "2H", "quadrupole_coupling_size_MHz": 0.201, "highest_NQR_line_MHz": 0.155}, "H5": {"Vzz_1e21_V_per_m2": 2.85, "asymmetry": 0.06, "isotope": "2H", "quadrupole_coupling_size_MHz": 0.197, "highest_NQR_line_MHz": 0.151}, "H6": {"Vzz_1e21_V_per_m2": 2.9, "asymmetry": 0.05, "isotope": "2H", "quadrupole_coupling_size_MHz": 0.201, "highest_NQR_line_MHz": 0.153}, "O": {"Vzz_1e21_V_per_m2": 16.9, "asymmetry": 0.29, "isotope": "17O", "quadrupole_coupling_size_MHz": 10.5, "highest_NQR_line_MHz": 3.09}, "N": {"Vzz_1e21_V_per_m2": 12.0, "asymmetry": 0.73, "isotope": "14N", "quadrupole_coupling_size_MHz": 5.93, "highest_NQR_line_MHz": 5.53}, "Br": {"Vzz_1e21_V_per_m2": 73.7, "asymmetry": 0.11, "Vzz_axis": "towards a neighbouring C", "isotope": "79Br", "quadrupole_coupling_size_MHz": 550, "highest_NQR_line_MHz": 276}}}, "structure": {"cell": {"a": 10.287, "b": 13.04, "c": 5.845, "beta": 95.95}, "sites": [["C", "4e", 0.0372, 0.1196, 0.4104], ["C", "4e", 0.0732, 0.1505, 0.6374], ["C", "4e", 0.099, 0.6229, 0.1817], ["C", "4e", 0.134, 0.0875, 0.2753], ["C", "4e", 0.2036, 0.1519, 0.7253], ["C", "4e", 0.2124, 0.641, 0.0855], ["C", "4e", 0.2647, 0.0882, 0.362], ["C", "4e", 0.2982, 0.1213, 0.5862], ["C", "4e", 0.3101, 0.6332, 0.2723], ["H", "4e", -0.0007, 0.1742, 0.7457], ["H", "4e", 0.107, 0.0605, 0.102], ["H", "4e", 0.2316, 0.1778, 0.8994], ["H", "4e", 0.2251, 0.6549, 0.9073], ["H", "4e", 0.3386, 0.0615, 0.2568], ["H", "4e", 0.4145, 0.6418, 0.2722], ["O", "4e", 0.1269, 0.6066, 0.4102], ["N", "4e", 0.2623, 0.6127, 0.4666], ["Br", "4e", 0.4758, 0.1234, 0.7111]], "relaxed_in": "r²SCAN+rVV10", "starting_structure": "a measured one from the Crystallography Open Database"}, "ground_state": {"method": "r²SCAN+rVV10", "program": "dft", "energy_above_hull_meV_per_atom": 389, "magnetic_order": "none"}, "notes_on_the_results": {"notes": ["Among the atoms of Br, Vzz lies along 2 different directions.", "By Löwdin's projections, Br's p orbital along the axis of Vzz holds 1.19 electrons, and the two across it 1.94 each on average. These counts move charge from anions to cations, so they compare only between sites with like neighbours, and to about 0.03 electron. In our tests such counts followed large changes of a gradient, but not always those of about 10%.", "The remaining notes are on the crystal's structure and ground state.", "Its volume ends 10% smaller and its cell's b ends 7% shorter than in the measured structure from which it began. The calculation leaves out thermal and zero-point expansion."]}, "run_times": {"this_property": ["r²SCAN+rVV10 single point with electric field gradients (72 atoms, 63 k-points): 29 s on 16 vCPUs (Intel Xeon).", "r²SCAN+rVV10 single point (72 atoms, 63 k-points): 54 s on 16 vCPUs (Intel Xeon).", "Together these used 22 vCPU-minutes."]}}